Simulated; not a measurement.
{"material": "amorphous SiO₂/largely crystalline HfO₂ with an oxide layer of 75% Li and 25% Ga", "family": "dipole layers between amorphous silica and largely crystalline hafnia", "design": {"dopant": "Li", "codopant": "Ga", "share": 25}, "added_cations_1e14_per_cm2": {"Ga": 1.81, "Li": 5.44}, "method": "Learned potentials made this structure. NEP89 quenched the two films, and PET-MAD relaxed them, and then, with every mass set to 25 u, melted the middle of the stack at 5000 K, held it at 3200 K for 4.5 ps, cooled it to 1400 K in 9 ps and then to 100 K, and relaxed it. r²SCAN at 500 eV (PAW, Γ point, dipole correction) then relaxed it for up to 12 steps, towards 0.12 eV/Å. Atoms tagged 0 stayed where the potentials put them, and those tagged 2 moved as one body. The undoped stacks' and crystalline oxides' values were calculated beforehand in the DFT code, with the same PAW files. A threshold shift is the vacuum step of a blank, which is the same stack with a layer of HfO₂, less this stack's.", "check_against_measurements": "This method missed its check: for six elements, differences between mean shifts were 0.32 V off, where 0.25 was allowed and predicting no change gives 0.44. That supports a large change's direction, and not its size. The other quantities are unchecked. No measured shift was compared for Ga. No measured shift was compared for Li.", "limits": "There is no silicon channel, gate metal or fixed charge, and the layer was put at the interface by hand. The potentials have no explicit long-range electrostatics. PET-MAD's energies favour large dipoles more than r²SCAN's do, so it probably exaggerates differences between layers. The slab's free faces can set its gap. The melt's height is fixed by an assumed volume for each oxide, which the added thickness mostly repeats.", "note": "This is one small glass. Its step scatters from glass to glass by 0.6 to 1.2 V, depending on the layer, so only the mean of many is a prediction. A state's shares are as the DFT code divides it among the atoms, and another division would give other shares.", "zero_of_the_shifts": "The blank only adds HfO₂ to HfO₂, which should shift nothing, yet its vacuum step lies 0.26 ± 0.05 V from that of the stack with no layer, for an unknown cause. So the zero of these shifts is unsure by about that much, and those from the blank were mostly more negative than the measured ones.", "threshold_shift_of_all_cells_V": {"mean": -0.715, "standard_error": 0.075, "cells": 126, "mean_from_the_stack_with_no_layer": -0.449}, "r2SCAN": {"vacuum_step_hafnia_less_silica_eV": -0.635, "slab_gap_eV": 4.305, "highest_filled_state_shares": {"O": 0.95, "Si": 0.02, "Hf": 0.02, "Li": 0.0, "Ga": 0.01}, "lowest_empty_state_shares": {"O": 0.43, "Si": 0.02, "Hf": 0.5, "Li": 0.02, "Ga": 0.02}, "threshold_shift_V": -1.067, "largest_force_left_eV_per_angstrom": 0.537, "dopants": {"Ga": {"effective_coordination_number": 4.72, "oxygen_bond_angstrom": 1.93, "share_of_its_oxygens_on_Si": 0.2, "share_of_its_oxygens_on_Hf": 0.8}, "Li": {"effective_coordination_number": 2.82, "oxygen_bond_angstrom": 1.952, "share_of_its_oxygens_on_Si": 0.6, "share_of_its_oxygens_on_Hf": 0.67}}, "Si_O_Si_bridges": 42, "oxygens_on_one_Si": 12, "O_O_bonds": 0}, "structure_from_the_learned_potentials": {"cell_angstrom": [10.5, 10.5, 28.0], "elements": "O O O O O Si Si Si Si O Si Si O O O O O O O O Si Si O O Si Si O O O O Si O O Si Si O O Si O O Si Si Si Si O Si O O O O O O Si Si O O O Si O O O O O Si O O O O O Si O O Hf O Hf Hf Hf Hf O O O O O O O O O O O Hf O O O O O O O O O O O O O O Hf Hf Hf O O O O O Hf Hf Hf O O O O O Hf Hf Hf Hf Hf Hf O Hf O Hf Hf O O O O O Hf Hf O O Hf O O O Li O Li Ga O Li O Li O Li O Li Ga O", "tags": "01101001111001001110010101100011110000111111101110000111000000000011100122111121112121122122212112121221121221212121121212212222112211112122211211111111111111", "positions_angstrom": [[1.5, 6.109, 8.766], [1.168, 10.226, 11.565], [0.481, 6.941, 12.358], [9.453, 1.032, 5.439], [8.275, 8.996, 14.113], [4.208, 8.184, 6.444], [9.647, 2.476, 6.234], [9.617, 7.037, 11.607], [10.451, 9.648, 10.589], [9.355, 8.727, 11.397], [6.887, 4.464, 9.623], [3.072, 6.487, 8.633], [7.533, 4.379, 8.135], [2.797, 1.718, 12.591], [8.498, 3.562, 5.821], [2.8, 2.696, 7.758], [2.229, 1.5, 10.043], [4.196, 8.501, 17.001], [7.464, 6.248, 14.732], [9.347, 2.106, 7.797], [7.524, 4.675, 6.549], [2.519, 0.648, 11.391], [7.769, 8.031, 7.878], [5.457, 5.547, 12.066], [6.704, 9.218, 7.908], [0.276, 7.105, 9.062], [8.277, 6.334, 12.168], [3.265, 4.152, 5.674], [8.193, 6.123, 6.165], [9.105, 8.671, 5.638], [3.679, 3.127, 12.705], [6.248, 1.01, 10.75], [9.528, 0.322, 9.894], [6.106, 2.637, 10.991], [9.963, 10.041, 5.951], [0.976, 9.902, 5.431], [5.645, 8.907, 6.723], [2.952, 1.328, 8.623], [5.476, 3.557, 9.755], [3.883, 10.221, 11.155], [3.872, 5.72, 11.639], [6.721, 6.515, 11.688], [9.555, 8.865, 15.096], [7.589, 4.924, 15.589], [9.738, 6.454, 10.085], [2.338, 2.895, 6.202], [10.106, 7.344, 15.159], [3.597, 6.531, 10.224], [6.823, 6.029, 10.083], [3.351, 7.867, 7.797], [0.69, 3.065, 6.069], [9.98, 10.101, 7.573], [4.397, 5.188, 6.312], [5.147, 10.48, 10.097], [5.917, 9.23, 9.393], [3.272, 4.194, 11.554], [5.934, 4.643, 6.109], [2.359, 10.478, 6.046], [3.961, 5.355, 7.88], [3.424, 9.337, 5.624], [2.252, 0.192, 7.678], [2.692, 1.472, 5.452], [4.458, 0.77, 8.887], [8.807, 7.499, 6.771], [10.143, 7.243, 7.634], [4.354, 6.725, 5.697], [0.742, 8.574, 9.64], [5.245, 2.668, 12.386], [7.54, 3.459, 10.827], [9.003, 0.622, 8.354], [7.481, 0.161, 7.925], [6.357, 7.96, 12.377], [3.955, 4.973, 22.14], [5.105, 3.222, 22.565], [8.12, 8.509, 18.366], [5.563, 3.203, 17.157], [0.536, 6.602, 16.818], [0.273, 10.397, 17.139], [10.355, 3.232, 22.569], [1.575, 10.316, 18.881], [3.969, 6.64, 18.716], [1.591, 3.12, 19.001], [2.663, 3.23, 22.516], [9.084, 9.137, 16.658], [5.426, 4.973, 20.751], [6.788, 3.237, 18.824], [9.317, 6.756, 18.168], [5.424, 8.475, 20.748], [10.352, 10.231, 22.564], [5.492, 10.177, 17.05], [7.91, 10.229, 22.514], [7.952, 8.479, 20.557], [5.426, 1.476, 20.746], [6.782, 10.134, 18.79], [2.66, 10.226, 22.511], [9.011, 4.704, 16.374], [4.101, 3.194, 18.61], [2.704, 1.482, 20.556], [6.86, 1.423, 16.927], [2.702, 8.48, 20.552], [1.623, 1.599, 16.889], [5.102, 10.225, 22.561], [5.1, 6.723, 22.564], [6.687, 5.147, 17.031], [5.284, 6.75, 17.253], [1.29, 10.232, 21.038], [2.961, 1.487, 18.44], [7.953, 4.978, 20.559], [10.351, 6.728, 22.565], [2.017, 6.32, 15.461], [7.908, 6.732, 22.514], [6.702, 8.293, 16.774], [6.544, 3.226, 21.039], [8.214, 1.477, 18.471], [1.294, 3.232, 21.04], [4.083, 10.339, 18.559], [6.801, 6.79, 18.913], [7.955, 1.481, 20.558], [9.594, 1.679, 16.9], [7.912, 3.229, 22.516], [2.803, 4.892, 18.416], [3.953, 8.474, 22.137], [9.203, 8.478, 22.142], [8.237, 5.052, 18.448], [6.54, 6.725, 21.04], [9.206, 4.978, 22.143], [2.659, 6.73, 22.507], [3.958, 1.475, 22.14], [1.531, 6.649, 18.81], [6.441, 8.081, 14.527], [6.541, 10.227, 21.039], [0.174, 8.48, 20.752], [9.321, 3.342, 18.74], [6.875, 3.493, 15.234], [1.27, 8.528, 17.117], [4.16, 4.876, 16.754], [9.207, 1.481, 22.143], [2.798, 8.498, 18.444], [0.176, 1.484, 20.753], [2.704, 4.975, 20.554], [1.289, 6.729, 21.036], [9.36, 10.283, 18.724], [5.674, 9.928, 14.981], [0.174, 4.979, 20.75], [0.862, 6.556, 14.038], [3.205, 6.454, 12.906], [2.808, 2.326, 15.53], [3.531, 5.677, 14.727], [0.159, 10.044, 15.055], [2.09, 7.756, 12.128], [3.51, 3.752, 14.187], [8.227, 2.182, 15.68], [4.962, 6.792, 15.135], [5.554, 1.286, 14.682], [4.384, 1.594, 16.508], [7.826, 9.284, 12.323], [0.288, 3.055, 17.57], [1.164, 4.629, 17.126]]}, "structure_after_r2SCAN": {"cell_angstrom": [10.5, 10.5, 28.0], "elements": "O O O O O Si Si Si Si O Si Si O O O O O O O O Si Si O O Si Si O O O O Si O O Si Si O O Si O O Si Si Si Si O Si O O O O O O Si Si O O O Si O O O O O Si O O O O O Si O O Hf O Hf Hf Hf Hf O O O O O O O O O O O Hf O O O O O O O O O O O O O O Hf Hf Hf O O O O O Hf Hf Hf O O O O O Hf Hf Hf Hf Hf Hf O Hf O Hf Hf O O O O O Hf Hf O O Hf O O O Li O Li Ga O Li O Li O Li O Li Ga O", "tags": "01101001111001001110010101100011110000111111101110000111000000000011100122111121112121122122212112121221121221212121121212212222112211112122211211111111111111", "positions_angstrom": [[1.5, 6.109, 8.766], [1.101, 10.234, 11.571], [0.164, 6.632, 12.514], [9.453, 1.032, 5.439], [7.86, 9.137, 13.894], [4.208, 8.184, 6.444], [9.647, 2.476, 6.234], [9.468, 6.982, 11.572], [10.42, 9.617, 10.605], [9.333, 8.683, 11.412], [6.784, 4.442, 9.579], [3.072, 6.487, 8.633], [7.533, 4.379, 8.135], [2.692, 1.697, 12.564], [8.498, 3.562, 5.821], [2.8, 2.696, 7.758], [2.205, 1.474, 10.028], [3.81, 8.656, 16.764], [7.014, 6.355, 14.443], [9.347, 2.106, 7.797], [7.524, 4.675, 6.549], [2.466, 0.602, 11.372], [7.769, 8.031, 7.878], [5.303, 5.536, 12.02], [6.704, 9.218, 7.908], [0.273, 7.097, 9.068], [8.046, 6.363, 12.014], [3.265, 4.152, 5.674], [8.193, 6.123, 6.165], [9.105, 8.671, 5.638], [3.528, 3.136, 12.61], [6.224, 0.988, 10.759], [9.488, 0.29, 9.897], [6.02, 2.616, 10.951], [9.963, 10.041, 5.951], [0.976, 9.902, 5.431], [5.645, 8.907, 6.723], [2.952, 1.328, 8.623], [5.414, 3.469, 9.66], [3.854, 10.219, 11.142], [3.717, 5.732, 11.588], [6.498, 6.539, 11.551], [9.135, 8.985, 14.868], [7.128, 5.035, 15.307], [9.695, 6.441, 10.05], [2.338, 2.895, 6.202], [9.608, 7.441, 15.002], [3.604, 6.543, 10.176], [6.613, 6.014, 9.962], [3.351, 7.867, 7.797], [0.69, 3.065, 6.069], [9.98, 10.101, 7.573], [4.397, 5.188, 6.312], [5.118, 10.456, 10.1], [5.914, 9.227, 9.385], [3.143, 4.189, 11.445], [5.934, 4.643, 6.109], [2.359, 10.478, 6.046], [3.961, 5.355, 7.88], [3.424, 9.337, 5.624], [2.252, 0.192, 7.678], [2.692, 1.472, 5.452], [4.458, 0.77, 8.887], [8.807, 7.499, 6.771], [10.143, 7.243, 7.634], [4.354, 6.725, 5.697], [0.699, 8.57, 9.633], [5.1, 2.661, 12.311], [7.428, 3.492, 10.832], [9.003, 0.622, 8.354], [7.481, 0.161, 7.925], [6.095, 8.017, 12.124], [3.537, 5.117, 21.869], [4.687, 3.366, 22.294], [7.715, 8.657, 18.104], [5.144, 3.32, 16.883], [0.157, 6.801, 16.607], [-0.123, 10.547, 16.875], [9.937, 3.376, 22.298], [1.166, 10.464, 18.603], [3.555, 6.777, 18.456], [1.171, 3.25, 18.72], [2.245, 3.374, 22.245], [8.67, 9.327, 16.416], [5.008, 5.117, 20.48], [6.37, 3.371, 18.536], [8.9, 6.886, 17.87], [5.007, 8.619, 20.477], [9.934, 10.375, 22.293], [5.077, 10.325, 16.793], [7.492, 10.373, 22.243], [7.534, 8.623, 20.286], [5.008, 1.62, 20.475], [6.384, 10.287, 18.511], [2.242, 10.37, 22.24], [8.571, 4.77, 16.035], [3.685, 3.352, 18.337], [2.286, 1.626, 20.285], [6.474, 1.57, 16.632], [2.285, 8.624, 20.281], [1.226, 1.725, 16.604], [4.684, 10.369, 22.29], [4.682, 6.867, 22.292], [6.27, 5.278, 16.758], [4.9, 6.914, 17.019], [0.873, 10.375, 20.767], [2.559, 1.626, 18.17], [7.536, 5.121, 20.288], [9.933, 6.872, 22.294], [1.521, 6.413, 15.068], [7.49, 6.876, 22.243], [6.313, 8.43, 16.513], [6.126, 3.37, 20.768], [7.809, 1.613, 18.2], [0.876, 3.376, 20.769], [3.683, 10.476, 18.336], [6.402, 6.925, 18.643], [7.537, 1.625, 20.287], [9.202, 1.828, 16.635], [7.494, 3.373, 22.245], [2.391, 5.035, 18.17], [3.535, 8.618, 21.866], [8.785, 8.622, 21.871], [7.823, 5.186, 18.176], [6.122, 6.869, 20.769], [8.788, 5.122, 21.872], [2.241, 6.874, 22.236], [3.54, 1.619, 21.869], [1.122, 6.818, 18.554], [6.016, 8.22, 14.27], [6.124, 10.371, 20.768], [-0.243, 8.624, 20.481], [8.913, 3.498, 18.469], [6.397, 3.612, 14.955], [0.928, 8.684, 16.832], [3.719, 5.039, 16.483], [8.789, 1.624, 21.872], [2.42, 8.665, 18.2], [-0.242, 1.628, 20.482], [2.286, 5.119, 20.283], [0.871, 6.873, 20.765], [8.968, 10.44, 18.474], [5.254, 10.062, 14.727], [-0.244, 5.123, 20.479], [-0.208, 5.877, 14.058], [3.011, 6.429, 12.829], [2.453, 2.219, 15.188], [3.161, 5.695, 14.618], [-0.21, 10.113, 14.796], [1.514, 7.469, 13.446], [3.282, 3.746, 14.081], [7.834, 2.374, 15.433], [4.549, 6.964, 14.946], [5.362, 1.441, 14.399], [3.972, 1.683, 16.317], [7.638, 9.277, 12.065], [-0.12, 3.209, 17.295], [0.734, 4.815, 16.893]]}, "run_times": ["melt and quench of 2 cells with the learned potential PET-MAD, 64 runs (158 atoms): 2,067 to 6,569 s each on 4 vCPUs (AMD EPYC, Intel Xeon).", "r²SCAN relaxation, 126 runs (158 atoms): 96 to 869 s each on 16 vCPUs (AMD EPYC, Intel Xeon).", "HSE06 single point, 4 runs (158 atoms): 362 to 880 s each on 16 vCPUs (AMD EPYC, Intel Xeon)."]}